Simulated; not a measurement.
{"formula": "La2ZnTiO6", "space_group": "P2_1/c", "property": "point defect", "of": {"defect": "La on Zn's site"}, "method": {"name": "HSE06 supercell at one k-point, with the atoms held where r²SCAN left them after a search in PBEsol, and corrected for its size", "program": "VASP 6.6.1, with our DFT code for the band gap and the permittivities, and pydefect 0.10.1 for the correction", "known_error": "This sort of defect wasn't checked systematically, but donors' levels deeper than 0.1 eV were 0.3 eV from measured ones on average, and anion vacancies' 0.5 eV."}, "notes": ["Charges from +1 to −1 were calculated, in a supercell of 80 atoms whose images lie 11.1 Å apart. There, at one mean-value k-point, away from Γ, VASP relaxed nine defect structures with PBEsol, and then, with r²SCAN, the best at each charge that the defect held. A relaxation stops, often at its first step in the second functional, once it is predicted to gain under 4 meV more in the first or 8 meV in the second, and that gain is counted. One that runs out of steps may have up to 50 meV left. The size correction (after Kumagai and Oba) uses a static permittivity of 37 to 40 by axis.", "Only the nearest neighbours are listed, so longer bonds may be left out.", "In such a compound of Ti, HSE06's gap may be too wide as well as too narrow, and the levels' depths err with it.", "The remaining notes are on the crystal's structure and ground state.", "In a wide-gap oxide of Ti, V, Nb, Ta, Mo or W, the gap in r²SCAN is typically 0 to 15% below the measured edge of absorption, by our tests."], "caution": "Some of these results are doubtful; see the notes after them.", "structure": {"cell": {"a": 5.568, "b": 5.629, "c": 9.651, "beta": 125.17}, "sites": [["La", "4e", 0.2572, 0.0387, 0.7492], ["Zn", "2a", 0, 0, 0], ["Ti", "2d", 0.5, 0, 0.5], ["O", "4e", 0.1773, 0.0205, 0.2588], ["O", "4e", 0.2628, 0.7023, 0.0421], ["O", "4e", 0.3433, 0.2192, 0.0446]], "relaxed_in": "r²SCAN", "starting_structure": "a measured one from the Crystallography Open Database"}, "values": {"host_band_gap_eV": 4.69, "stable_charges": null, "transition_levels": [{"charges": "+1/0", "above_valence_band_eV": null, "below_conduction_band_eV": null}]}, "ground_state": {"method": "r²SCAN", "program": "our DFT code", "energy_above_hull_meV_per_atom": 0, "magnetic_order": "none"}, "notes_on_the_results": {"notes": ["VASP then ran HSE06 on two of the defect's structures and on the perfect cell, with the atoms held. Those are the states that were stable in r²SCAN or might become so, with any other spin that lay lowest in PBEsol but that neither of the two could hold, and the hybrid hasn't tested any other charge. The valence-band top is the perfect cell's highest level, moved by r²SCAN's step from its k-point to the true top, and the gap of 4.7 eV is HSE06's by our DFT code.", "The study in r²SCAN has these doubts. An electron traps itself beside it by 0.67 eV, and in the perfect crystal by 0.64 eV, so the defect hardly binds it, and the energy and levels at a charge of 0 aren't counted. The hybrid ran only on its structures, so a level beside a charge of 0 isn't settled here either.", "As the Fermi level rises through the gap, the defect's charge seems to go from +1 to 0. (+1/0) isn't settled, and came out 3.97 eV above the valence-band top and 0.72 eV below the conduction-band bottom. No negative state was found to be stable in the gap (but no starting structure put a second electron into the first one's distortion).", "Counting from the valence-band top, the study from r²SCAN's energies, in the same gap, has (+1/0) at 4.02 eV. That study's energy at a charge of 0 isn't plain r²SCAN's, whose self-interaction tends to spread a carrier. The trapped electron's energy is taken from its orbital, as calculated in the same structure without that carrier. Not all of that study's levels are settled.", "At a charge of +1, it has 6 O at 2.28 to 2.31 Å, where Zn had 6 O at 2.10 Å. At a charge of 0, with one unpaired electron and 91% of the atoms' spin on one Ti, it has 6 O at 2.26 to 2.30 Å, where Zn had 6 O at 2.10 Å.", "With self-interaction taken out, the study in r²SCAN traps an electron 0.67 eV from the conduction-band bottom, at a charge of 0. Methods can differ by half an eV or more on such a carrier, even on one structure.", "Where La has a partly filled d or f shell, its levels are less sure, since its structures and spins come from semilocal functionals, and a hybrid too can misplace such a shell. At a charge of −1 the extra electrons spread widely from each of the search's usual starting structures that settled in PBEsol, whose conduction band lies too low. A DX centre isn't ruled out."]}, "run_times": {"this_property": ["Our DFT code, r²SCAN single point (20 atoms, 36 k-points): 17 s on 4 vCPUs (AMD EPYC).", "Our DFT code, HSE06 single point with band energies (20 atoms, 24 k-points, bands at 5 k-points): 2.1 min on 16 vCPUs (AMD EPYC).", "Our DFT code, r²SCAN single point with band energies (20 atoms, 72 k-points, bands at 4 k-points): 25 s on 4 vCPUs (AMD EPYC).", "Our DFT code, r²SCAN DFPT Γ-point phonons, permittivity and Born charges with their ground state (20 atoms, 36 k-points, further k-points of its own for the field's response): 48 s on 16 vCPUs (AMD EPYC).", "pydefect, finite-size charge corrections, 15 runs: 2 to 5 s each on 4 vCPUs, summing to 40 s.", "Its runs, timed or not, include those on the perfect crystal, and the semilocal search for the defect's structures."]}}